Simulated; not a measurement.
{"formula": "Sc2PdAl", "space_group": "P4/mmm", "property": "plasma frequency and Fermi velocity", "method": {"name": "r²SCAN", "program": "The DFT code and BoltzTraP2 26.3.1", "known_error": "In our tests on 28 metals, its plasma frequencies missed the measured ones by 13% in the median and were mostly too high, most of all in the magnets Fe and FeSn, at 1.7 and 2.6 times the measured."}, "notes": ["BoltzTraP2 interpolated the bands from 630 irreducible k-points. The sums over the Fermi surface are at 300 K, without spin–orbit coupling. The plasma frequency is Drude's, unscreened. All electrons are taken to have one mean free path λ, which isn't calculated. Correlations that make electrons heavier are left out."], "caution": "The crystal's structure or ground state is in some doubt; see the notes after the results.", "values": {"plasma_frequency_eV": 3.95, "rms_fermi_velocity_1e5_m_per_s": 5.26, "resistivity_times_mean_free_path_1e-16_ohm_m2": 17.3, "lowest_plasma_frequency_eV": 3.55, "highest_plasma_frequency_eV": 4.64, "resistivity_times_mean_free_path_along_best_axis_1e-16_ohm_m2": 12.7, "resistivity_times_mean_free_path_along_worst_axis_1e-16_ohm_m2": 21.1}, "structure": {"cell": {"a": 4.679, "c": 3.406}, "sites": [["Sc", "2e", 0, 0.5, 0.5], ["Pd", "1a", 0, 0, 0], ["Al", "1c", 0.5, 0.5, 0]], "relaxed_in": "r²SCAN", "starting_structure": "a calculated one from the Alexandria database"}, "ground_state": {"method": "r²SCAN", "program": "dft", "energy_above_hull_meV_per_atom": 38, "magnetic_order": "none"}, "notes_on_the_results": {"notes": ["The plasma frequency is 3.55 eV in the ab plane and 4.64 along c, with a root mean square of 3.95. On their own k-mesh, these sums have 0.40 states per eV and atom at the Fermi level.", "The resistivity times λ is 21.1 × 10⁻¹⁶ Ω m² in the ab plane and 12.7 along c, with a harmonic mean of 17.3.", "The remaining notes are on the crystal's structure and ground state.", "Another structure of this formula, one from Alexandria in space group P4/mmm too but with its atoms arranged differently, lies 19 meV per atom below the crystal."]}, "run_times": {"this_property": ["r²SCAN single point with band energies, 5 runs (4 atoms, 588 k-points): from 4 s (bands at 105 k-points) to 11 s (bands at 320 k-points) on 4 vCPUs, summing to 37 s.", "BoltzTraP2, band interpolation and Boltzmann transport, 3 runs (4 atoms, 4 bands): from 6 s (105 irreducible k-points) to 12 s (630 irreducible k-points) on 4 vCPUs (Intel Xeon), summing to 24 s.", "Together these used 4.1 vCPU-minutes."]}}